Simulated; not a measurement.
{"formula": "YIrAl5", "space_group": "P4/mmm", "property": "electric field gradients and quadrupole couplings", "method": {"name": "r²SCAN", "program": "dft", "known_error": "These runs use's own PAW data, which differ from the ground state's."}, "notes": ["The gradients are for atoms at rest. Vzz is the tensor's principal value of largest size. A coupling is the size of eQVzz/h, for the isotope's tabulated quadrupole moment Q (Stone, IAEA, INDC(NDS)-0833, 2021). A site's number counts its element's sites in the structure's order.", "Spin–orbit coupling is left out, which can move the gradients at and beside Ir. In our tests it moved some heavy elements' by next to nothing, and Bi's in Bi₂Se₃ by over half."], "caution": "Some of these results are doubtful; see the notes after them.", "structure": {"cell": {"a": 4.282, "c": 6.9}, "sites": [["Y", "1a", 0, 0, 0], ["Ir", "1b", 0, 0, 0.5], ["Al", "1c", 0.5, 0.5, 0], ["Al", "4i", 0, 0.5, 0.3061]], "relaxed_in": "r²SCAN", "starting_structure": "a calculated one from the Alexandria database"}, "values": {"sites": {"Y": {"Vzz_1e21_V_per_m2": -0.58, "asymmetry": 0.0}, "Ir": {"Vzz_1e21_V_per_m2": 6.23, "asymmetry": 0.0, "Vzz_axis": "along c", "isotope": "191Ir", "quadrupole_coupling_size_MHz": 123, "highest_NQR_line_MHz": 61.5}, "Al1": {"Vzz_1e21_V_per_m2": 1.15, "asymmetry": 0.0, "isotope": "27Al", "quadrupole_coupling_size_MHz": 4.08, "highest_NQR_line_MHz": 1.22}, "Al2": {"Vzz_1e21_V_per_m2": 4.87, "asymmetry": 0.52, "isotope": "27Al", "quadrupole_coupling_size_MHz": 17.3, "highest_NQR_line_MHz": 4.94}}}, "ground_state": {"method": "r²SCAN", "program": "dft", "energy_above_hull_meV_per_atom": 25, "magnetic_order": "none"}, "notes_on_the_results": {"notes": ["At Ir, a coarser mesh of k-points changes the gradient by 9%.", "By Löwdin's projections in the DFT code, Ir's d orbitals hold 8.22 electrons, and dxy + dx²−y² − (dxz + dyz)/2 − dz² is −0.02, with z along the axis of Vzz. These counts move charge from anions to cations, so they compare only between sites with like neighbours, and to about 0.03 electron. A positive imbalance makes Vzz more positive, but uneven p orbitals, which aren't counted, often outweigh it.", "The gradient at Ir is less sure than the known error says.", "At Y, Al1 and Al2, a coarser mesh of k-points may change the gradient by up to a quarter, or by 0.04 × 10²¹ V/m² where it is small."]}, "run_times": {"this_property": ["r²SCAN single point with electric field gradients (7 atoms, 3,072 k-points): 23 s on 4 vCPUs (Intel Xeon).", "r²SCAN single point with electric field gradients on a coarser k-mesh as a check (7 atoms, 1,452 k-points): 29 s on 4 vCPUs (Intel Xeon).", "r²SCAN single point (7 atoms, 640 k-points): 7 s on 4 vCPUs (AMD EPYC).", "Together these used 3.9 vCPU-minutes."]}}